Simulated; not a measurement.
{"formula": "Rb2TlYCl6", "space_group": "P2_1/c", "property": "orbital make-up of the electronic states", "method": {"name": "r²SCAN+rVV10, with Löwdin's projections of the states", "program": "our DFT code", "known_error": "In our tests on 61 crystals, our DFT code and VASP agreed within 0.05 eV on a centre and 1 point on a share nine times in ten, but another choice of orbitals often changes a share by 10 to 60% of itself, and typically moves a centre by 0.1 eV, or by 0.3 for an early metal's d and 0.7 for a metal's p."}, "notes": ["Our DFT code projects the states on free atoms' orbitals, made orthogonal by Löwdin's method, and our own script averages over energy, so counts and shares are approximate.", "A shell's centre is the mean energy of the middle 80% of its filled states, over all its element's atoms, and its marks are the means around their 10% and 90% points. Its count includes its share of the bonds, so a formally empty shell has one too.", "Energies are from the valence-band top, and states are counted down to −17 eV. A shell may have gaps between its marks, so its centre is a mean and needn't be a level. Weight in a distant band can pull a mark far out, and the centre too.", "The shares of the highest filled and the lowest empty state are means over any states that are degenerate with them. Those within 0.3 eV can differ, since a flatter band nearby can outweigh that state.", "The rest of the states lies in shells that aren't named, such as most elements' outer s, or in no orbital, as between the atoms. Most metals' empty p shells aren't projected on, so their neighbours' counts and shares take in part of that weight.", "The d shell of Y is wide enough to take in part of the neighbours' states, so its weight in the filled states can be too high.", "These states are calculated without spin–orbit coupling, which would split Rb 4p and Tl 6p.", "The remaining notes are on the crystal's structure and ground state.", "The gap of a halide in r²SCAN+rVV10 is typically 25 to 35% too narrow, by our tests.", "With spin–orbit coupling a gap in r²SCAN+rVV10 is usually too narrow, so it needn't be nearer the real one than the gap without."], "structure": {"cell": {"a": 7.378, "b": 8.145, "c": 12.744, "beta": 122.61}, "sites": [["Rb", "4e", 0.2119, 0.0838, 0.7483], ["Tl", "2a", 0, 0, 0], ["Y", "2d", 0.5, 0, 0.5], ["Cl", "4e", 0.1567, 0.1673, 0.4518], ["Cl", "4e", 0.2772, 0.723, 0.4354], ["Cl", "4e", 0.3914, 0.0458, 0.269]], "relaxed_in": "r²SCAN+rVV10", "starting_structure": "a calculated one from the Alexandria database"}, "values": {"filled_shells": {"Rb 4p": {"electrons_per_atom": 6.0, "centre_eV": -8.97, "lower_mark_eV": -9.0, "upper_mark_eV": -8.9}, "Tl 6s": {"electrons_per_atom": 1.9, "centre_eV": -2.76, "lower_mark_eV": -4.2, "upper_mark_eV": -0.1}, "Tl 6p": {"electrons_per_atom": 0.7, "centre_eV": null, "lower_mark_eV": null, "upper_mark_eV": -1.4}, "Y 4d": {"electrons_per_atom": 1.6, "centre_eV": null, "lower_mark_eV": null, "upper_mark_eV": -1.7}, "Cl 3p": {"electrons_per_atom": 5.6, "centre_eV": -1.63, "lower_mark_eV": -2.6, "upper_mark_eV": -0.9}}, "shares_within_0.3_eV_of_the_valence_band_top_percent": {"Cl 3p": 63, "Tl 6s": 32, "Y 4d": 2, "the rest": 3}, "shares_within_0.3_eV_of_the_conduction_band_bottom_percent": {"Y 4d": 48, "Tl 6p": 34, "Cl 3p": 4, "the rest": 13}, "shares_of_the_highest_filled_state_percent": {"Cl 3p": 64, "Tl 6s": 34, "the rest": 2}, "shares_of_the_lowest_empty_state_percent": {"Tl 6p": 41, "Y 4d": 38, "Cl 3p": 3, "the rest": 18}}, "ground_state": {"method": "r²SCAN+rVV10", "program": "our DFT code", "energy_above_hull_meV_per_atom": 23, "magnetic_order": "none"}, "notes_on_the_results": {"notes": ["Part of Tl 6p lies far down, among the s bands, which pull its lower mark down to −13.8 eV, and can pull its centre too, which comes out at −4.64 eV, so neither is given as a value.", "Part of Y 4d lies far down, among the s bands, which pull its lower mark down to −13.9 eV, and can pull its centre too, which comes out at −3.70 eV, so neither is given as a value.", "The highest energy at which Rb 4p holds most of the states is −8.92 eV, and the next band begins 4.60 eV above that."]}, "run_times": {"this_property": ["Our DFT code, r²SCAN+rVV10 single point with density of states (20 atoms, 36 k-points, 336-point k-mesh for the density of states): 84 s on 16 vCPUs (Intel Xeon)."]}}